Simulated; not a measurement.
{"material": "ZrCr₂ on InP(001)", "family": "metallic compounds on III–V and II–VI semiconductors", "design": {"semiconductor": "InP", "face": "(001)", "contact": "ZrCr2"}, "name": "ZrCr₂ on InP(001)", "semiconductor": "InP", "semiconductor_face": "(001)", "contact": "ZrCr2", "contact_structure": "relaxed from COD 1524738", "contact_space_group": "Fd-3m", "spin": "none, so any magnetic order is left out", "terminating_element": null, "segregated_element": null, "method": "Periodic cells of alternating semiconductor and contact, each with two interfaces and its own orientation of the contact, which takes the strain. The learned potential PET-MAD chose each cell's endings and arrangement. Our DFT code then relaxed all but the semiconductor's middle in r²SCAN (PAW, 480 eV). A barrier joins r²SCAN's Fermi level to the bulk's HSE06 band edges through the electrostatic potential in that middle, with spin–orbit coupling in the valence edge. It and the interface energy are means of the cell's two interfaces. The interface energy is against the bulk semiconductor and the strained contact, whose strain energy is the learned potential's, at the chemical potentials given, which are in the middle of any range that is left free, and against the pure element for any added atoms. That with no reservoir has each cell at the potentials that favour it least, of those that the two crystals allow. A relaxation has settled once its forces are under 0.12 eV/Å and the next step promises under 0.03 eV, or once they are under 0.35 eV/Å and two steps have gained under 0.03 eV.", "check_against_measurements": {"summary": "This method failed its comparison with measurements on such contacts. Against 47 published barriers of cleanly laid contacts on III–V crystals, nearly all pure metals and two on an antimony-covered face, it was 0.30 eV off (root mean square), and 0.19 eV too low on average. The difference between two contacts on one crystal was 0.22 eV off, which is worse than the 0.17 eV of predicting none, though the difference between two semiconductors under one metal did beat that. These compounds, the ordered alloys and interface energies are unchecked. So these values are this method's, and aren't known to be a real contact's.", "properties": {}}, "notes": ["every interface is clean and at 0 K; the search lets the outer 3 to 4 Å of each crystal mix, which for a reactive metal can take up most or all of the contact, as that may be only 11 Å thick", "the search is short and can miss the lowest arrangement, and the barriers have no image lowering or band bending", "the k-mesh is shifted to leave out the zone's centre, so states at a band's very edge aren't sampled; a negative barrier means that the Fermi level lies in the band, and its size is rough", "VASP supplied the band edges' small steps from the k-mesh to the true extrema, and the spin–orbit shift"], "caution": "Some of these results are doubtful; see the notes after them.", "electron_barrier_eV": 0.22, "hole_barrier_eV": 1.12, "hse06_band_gap_eV": 1.34, "interface_energy_J_per_m2": -0.56, "interface_energy_with_no_reservoir_J_per_m2": -0.35, "values_are": "means over the cells", "cells_without_a_result": 0, "barrier_standard_error_eV": 0.1, "barrier_standard_error_is": "from the 0.14 eV by which such a contact's cells usually scatter", "chemical_potentials_against_the_elements_eV": {"In": -0.38, "P": -0.38, "Zr": 0.0, "Cr": 0.0}, "cells": [{"contact_face": "(110)", "contact_strains_percent": [1.7, -4.1], "area_angstrom2": 104.6, "formula": "Cr63In48P56Zr38", "electron_barrier_eV": 0.15, "hole_barrier_eV": 1.18, "interface_energy_J_per_m2": -0.72, "rough_electron_barriers_at_the_semiconductors_upper_and_lower_faces_from_the_field_in_its_middle_eV": [0.02, 0.29], "k_mesh": [4, 2, 1], "largest_force_eV_per_angstrom": 0.107, "relaxation_settled": true, "thickest_mixed_layer_angstrom": 2.7, "contact_atoms": 101, "contact_atoms_over_3.6_angstrom_from_the_semiconductors": 62, "structure_from_the_learned_potential": {"lattice_angstrom": [[8.349, 0.0, 0.0], [0.0, 12.523, 0.0], [-0.701, 2.106, 39.26]], "species": ["Cr", "Zr", "Zr", "Cr", "Cr", "Cr", "Cr", "Cr", "Zr", "Zr", "Zr", "Zr", "Cr", "Cr", "Cr", "Cr", "Cr", "Cr", "P", "Zr", "Zr", "Cr", "Cr", "Zr", "Zr", "Cr", "Cr", "Zr", "Zr", "Cr", "P", "P", "P", "P", "P", "P", "Zr", "In", "In", "In", "In", "In", "In", "P", "P", "P", "P", "P", "P", "In", "In", "In", "In", "In", "In", "P", "P", "P", "P", "P", "P", "In", "In", "In", "In", "In", "In", "P", "P", "P", "P", "P", "P", "In", "In", "In", "In", "In", "In", "P", "P", "P", "P", "P", "P", "In", "In", "In", "In", "In", "In", "P", "P", "P", "P", "P", "P", "In", "In", "In", "In", "In", "In", "P", "P", "P", "P", "P", "P", "In", "In", "In", "In", "In", "In", "P", "P", "P", "P", "P", "P", "In", "In", "In", "In", "In", "In", "P", "P", "P", "P", "P", "P", "Zr", "Cr", "Cr", "Zr", "Zr", "Cr", "Cr", "Zr", "Zr", "Zr", "Zr", "P", "Cr", "Cr", "Cr", "Cr", "Cr", "Cr", "Zr", "Zr", "Zr", "Zr", "Cr", "Cr", "Cr", "Cr", "Cr", "Cr", "Zr", "Zr", "Cr", "Cr", "Cr", "Cr", "Cr", "Cr", "Zr", "Zr", "Zr", "Zr", "Zr", "Zr", "Cr", "Cr", "Cr", "Cr", "Cr", "Cr", "Cr", "Cr", "Cr", "Cr", "Cr", "Cr", "Zr", "Zr", "Zr", "Zr", "Zr", "Zr", "Cr", "Cr", "Cr", "Cr", "Cr", "Cr", "Cr", "Cr", "Cr", "Cr", "Cr", "Cr"], "cartesian_positions_angstrom": [[0.002, 10.422, -15.796], [-0.001, 5.733, -15.834], [0.007, 2.598, -15.827], [1.378, 8.33, -15.795], [6.975, 12.52, -15.786], [2.787, 6.224, -15.784], [5.566, 2.11, -15.775], [4.175, 4.167, -15.785], [5.564, 9.893, -15.749], [2.792, 10.955, -15.751], [2.796, 1.567, -15.744], [5.559, 6.764, -15.753], [4.916, 0.017, -14.669], [3.437, 8.311, -14.671], [7.672, 8.336, -14.634], [0.683, 12.517, -14.629], [2.156, 4.192, -14.608], [6.199, 4.14, -14.608], [0.005, 4.167, -13.702], [1.426, 9.928, -13.217], [6.929, 10.929, -13.219], [2.786, 12.514, -13.212], [5.564, 8.35, -13.212], [7.06, 1.673, -13.153], [1.296, 6.657, -13.159], [1.372, 2.182, -13.054], [6.988, 6.146, -13.056], [4.099, 2.524, -13.032], [4.26, 5.81, -13.03], [4.181, 10.424, -12.871], [5.004, 0.071, -12.427], [3.346, 8.259, -12.426], [7.737, 8.368, -12.347], [0.616, 12.484, -12.338], [2.304, 4.278, -12.297], [6.055, 4.053, -12.296], [0.005, 4.173, -11.015], [2.428, 1.921, -10.44], [5.909, 6.408, -10.439], [2.653, 10.627, -10.421], [5.681, 10.228, -10.422], [2.85, 6.303, -10.177], [5.482, 2.033, -10.171], [6.389, 4.202, -8.931], [1.966, 4.132, -8.929], [6.185, 12.386, -8.936], [2.164, 8.475, -8.932], [6.225, 8.34, -8.802], [2.126, 12.518, -8.796], [4.199, 12.501, -7.321], [4.174, 4.177, -7.453], [4.153, 8.369, -7.324], [-0.057, 12.488, -7.464], [-0.0, 4.172, -7.276], [0.052, 8.381, -7.463], [4.185, 2.115, -5.928], [4.167, 6.234, -5.927], [4.175, 10.434, -5.853], [-0.005, 2.03, -5.918], [0.006, 6.312, -5.918], [0.0, 10.434, -5.925], [6.262, 10.436, -4.428], [6.262, 2.087, -4.428], [6.262, 6.262, -4.428], [2.087, 10.436, -4.428], [2.087, 2.087, -4.428], [2.087, 6.262, -4.428], [6.262, 0.0, -2.952], [6.262, 4.174, -2.952], [6.262, 8.349, -2.952], [2.087, 0.0, -2.952], [2.087, 4.174, -2.952], [2.087, 8.349, -2.952], [0.0, 8.349, -1.476], [0.0, 12.524, -1.476], [0.0, 4.174, -1.476], [4.174, 8.349, -1.476], [4.174, 12.524, -1.476], [4.174, 4.174, -1.476], [0.0, 10.436, 0.0], [0.0, 2.087, 0.0], [0.0, 6.262, 0.0], [4.174, 10.436, 0.0], [4.174, 2.087, 0.0], [4.174, 6.262, 0.0], [2.087, 6.262, 1.476], [2.087, 10.436, 1.476], [2.087, 2.087, 1.476], [6.262, 6.262, 1.476], [6.262, 10.436, 1.476], [6.262, 2.087, 1.476], [2.087, 8.349, 2.952], [2.087, 0.0, 2.952], [2.087, 4.174, 2.952], [6.262, 8.349, 2.952], [6.262, 0.0, 2.952], [6.262, 4.174, 2.952], [4.174, 4.174, 4.428], [4.174, 8.349, 4.428], [4.174, 12.524, 4.428], [0.0, 4.174, 4.428], [0.0, 8.349, 4.428], [0.0, 0.0, 4.428], [4.175, 6.261, 5.922], [4.18, 10.443, 5.907], [4.191, 2.079, 5.928], [-0.008, 6.253, 5.906], [-0.0, 10.435, 5.923], [-0.014, 2.094, 5.927], [6.263, 2.09, 7.429], [6.271, 6.247, 7.383], [6.25, 10.451, 7.382], [2.088, 2.088, 7.366], [2.07, 6.241, 7.368], [2.103, 10.457, 7.373], [2.086, 8.347, 8.831], [6.256, 8.348, 8.861], [2.137, 4.155, 8.88], [2.04, 0.022, 8.884], [6.357, 12.51, 8.924], [6.167, 4.19, 8.932], [8.363, 4.177, 10.25], [4.166, 0.02, 10.253], [8.35, 8.558, 10.343], [4.166, 8.128, 10.349], [0.052, 12.229, 10.533], [4.116, 4.499, 10.532], [0.201, 2.106, 12.121], [3.988, 2.089, 12.124], [1.198, 5.964, 12.228], [2.977, 10.749, 12.234], [6.788, 10.484, 12.354], [5.748, 6.229, 12.358], [2.088, 8.356, 12.57], [3.498, 6.083, 12.97], [0.684, 10.639, 12.991], [2.12, 3.627, 13.145], [2.069, 0.57, 13.149], [7.69, 0.109, 13.194], [4.849, 4.081, 13.196], [5.006, 12.215, 13.184], [7.528, 4.497, 13.186], [4.891, 8.882, 13.196], [7.641, 7.835, 13.197], [6.267, 2.09, 13.708], [0.057, 2.096, 14.543], [4.128, 2.092, 14.543], [1.331, 6.196, 14.513], [2.858, 10.52, 14.52], [6.944, 10.449, 14.624], [5.593, 6.267, 14.628], [3.465, 7.821, 15.67], [0.718, 8.895, 15.671], [3.462, 4.705, 15.717], [0.723, 12.012, 15.724], [0.697, 4.142, 15.751], [3.485, 0.05, 15.756], [2.087, 2.095, 15.777], [4.871, 10.461, 15.757], [7.658, 6.252, 15.756], [6.264, 8.359, 15.758], [6.277, 0.535, 15.86], [6.254, 3.653, 15.858], [4.163, 2.108, 17.108], [6.977, 10.441, 17.066], [1.385, 6.269, 17.027], [0.014, 2.083, 17.11], [2.795, 10.448, 17.03], [5.547, 6.276, 17.067], [7.65, 4.712, 18.345], [2.084, 0.524, 18.338], [4.852, 8.875, 18.305], [2.092, 3.668, 18.335], [4.876, 12.004, 18.354], [7.673, 7.844, 18.302], [4.852, 4.188, 18.346], [7.669, -0.002, 18.353], [2.09, 8.362, 18.292], [6.259, 2.093, 18.376], [0.716, 10.439, 18.307], [3.458, 6.278, 18.303], [0.01, 2.097, 19.646], [2.783, 10.441, 19.61], [5.553, 6.274, 19.591], [4.16, 2.092, 19.654], [6.959, 10.442, 19.607], [1.398, 6.28, 19.592], [3.465, 4.707, 20.895], [6.248, 0.524, 20.91], [0.688, 8.88, 20.868], [6.268, 3.666, 20.896], [0.71, 12.008, 20.901], [3.486, 7.842, 20.883], [0.701, 4.189, 20.9], [3.476, -0.001, 20.914], [6.254, 8.362, 20.88], [2.085, 2.096, 20.92], [4.863, 10.438, 20.907], [7.651, 6.277, 20.878], [4.166, 2.101, 22.174], [6.941, 10.439, 22.154], [1.396, 6.266, 22.137], [0.01, 2.095, 22.168], [2.786, 10.439, 22.167], [5.555, 6.283, 22.136]]}, "structure_relaxed_in_r2scan": {"lattice_angstrom": [[8.349, 0.0, 0.0], [0.0, 12.523, 0.0], [-0.695, 2.103, 39.217]], "species": ["Cr", "Zr", "Zr", "Cr", "Cr", "Cr", "Cr", "Cr", "Zr", "Zr", "Zr", "Zr", "Cr", "Cr", "Cr", "Cr", "Cr", "Cr", "P", "Zr", "Zr", "Cr", "Cr", "Zr", "Zr", "Cr", "Cr", "Zr", "Zr", "Cr", "P", "P", "P", "P", "P", "P", "Zr", "In", "In", "In", "In", "In", "In", "P", "P", "P", "P", "P", "P", "In", "In", "In", "In", "In", "In", "P", "P", "P", "P", "P", "P", "In", "In", "In", "In", "In", "In", "P", "P", "P", "P", "P", "P", "In", "In", "In", "In", "In", "In", "P", "P", "P", "P", "P", "P", "In", "In", "In", "In", "In", "In", "P", "P", "P", "P", "P", "P", "In", "In", "In", "In", "In", "In", "P", "P", "P", "P", "P", "P", "In", "In", "In", "In", "In", "In", "P", "P", "P", "P", "P", "P", "In", "In", "In", "In", "In", "In", "P", "P", "P", "P", "P", "P", "Zr", "Cr", "Cr", "Zr", "Zr", "Cr", "Cr", "Zr", "Zr", "Zr", "Zr", "P", "Cr", "Cr", "Cr", "Cr", "Cr", "Cr", "Zr", "Zr", "Zr", "Zr", "Cr", "Cr", "Cr", "Cr", "Cr", "Cr", "Zr", "Zr", "Cr", "Cr", "Cr", "Cr", "Cr", "Cr", "Zr", "Zr", "Zr", "Zr", "Zr", "Zr", "Cr", "Cr", "Cr", "Cr", "Cr", "Cr", "Cr", "Cr", "Cr", "Cr", "Cr", "Cr", "Zr", "Zr", "Zr", "Zr", "Zr", "Zr", "Cr", "Cr", "Cr", "Cr", "Cr", "Cr", "Cr", "Cr", "Cr", "Cr", "Cr", "Cr"], "cartesian_positions_angstrom": [[0.004, 10.429, -15.765], [-0.005, 5.735, -15.806], [0.01, 2.599, -15.797], [1.355, 8.345, -15.803], [6.996, 12.509, -15.794], [2.78, 6.26, -15.786], [5.573, 2.072, -15.776], [4.178, 4.169, -15.781], [5.56, 9.885, -15.737], [2.793, 10.968, -15.738], [2.81, 1.56, -15.713], [5.543, 6.773, -15.721], [4.941, 0.018, -14.685], [3.41, 8.313, -14.692], [7.652, 8.353, -14.62], [0.7, 12.503, -14.614], [2.172, 4.219, -14.63], [6.181, 4.118, -14.628], [0.002, 4.169, -13.632], [1.43, 9.943, -13.204], [6.923, 10.913, -13.203], [2.787, 12.526, -13.186], [5.567, 8.33, -13.19], [7.082, 1.678, -13.102], [1.27, 6.656, -13.108], [1.404, 2.096, -13.087], [6.947, 6.238, -13.089], [4.112, 2.525, -12.985], [4.241, 5.808, -12.991], [4.178, 10.429, -12.834], [5.022, 0.079, -12.444], [3.332, 8.256, -12.45], [7.759, 8.418, -12.329], [0.594, 12.437, -12.324], [2.25, 4.217, -12.324], [6.103, 4.118, -12.322], [0.004, 4.172, -10.914], [2.508, 1.91, -10.427], [5.829, 6.429, -10.428], [2.675, 10.62, -10.41], [5.676, 10.244, -10.408], [2.747, 6.316, -10.229], [5.588, 2.029, -10.222], [6.351, 4.218, -8.934], [2.001, 4.125, -8.934], [6.202, 12.4, -8.932], [2.146, 8.468, -8.932], [6.243, 8.348, -8.801], [2.106, 12.515, -8.8], [4.2, 12.494, -7.343], [4.176, 4.174, -7.437], [4.15, 8.375, -7.344], [-0.063, 12.488, -7.453], [0.001, 4.173, -7.298], [0.063, 8.381, -7.453], [4.183, 2.102, -5.919], [4.166, 6.245, -5.918], [4.175, 10.435, -5.851], [-0.007, 2.041, -5.913], [0.008, 6.306, -5.913], [-0.0, 10.435, -5.912], [6.262, 10.436, -4.428], [6.262, 2.087, -4.428], [6.262, 6.262, -4.428], [2.087, 10.436, -4.428], [2.087, 2.087, -4.428], [2.087, 6.262, -4.428], [6.262, 0.0, -2.952], [6.262, 4.174, -2.952], [6.262, 8.349, -2.952], [2.087, 0.0, -2.952], [2.087, 4.174, -2.952], [2.087, 8.349, -2.952], [0.0, 8.349, -1.476], [0.0, 12.524, -1.476], [0.0, 4.174, -1.476], [4.174, 8.349, -1.476], [4.174, 12.524, -1.476], [4.174, 4.174, -1.476], [0.0, 10.436, 0.0], [0.0, 2.087, 0.0], [0.0, 6.262, 0.0], [4.174, 10.436, 0.0], [4.174, 2.087, 0.0], [4.174, 6.262, 0.0], [2.087, 6.262, 1.476], [2.087, 10.436, 1.476], [2.087, 2.087, 1.476], [6.262, 6.262, 1.476], [6.262, 10.436, 1.476], [6.262, 2.087, 1.476], [2.087, 8.349, 2.952], [2.087, 0.0, 2.952], [2.087, 4.174, 2.952], [6.262, 8.349, 2.952], [6.262, 0.0, 2.952], [6.262, 4.174, 2.952], [4.174, 4.174, 4.428], [4.174, 8.349, 4.428], [4.174, 12.524, 4.428], [0.0, 4.174, 4.428], [0.0, 8.349, 4.428], [0.0, 0.0, 4.428], [4.138, 6.262, 5.917], [4.171, 10.444, 5.902], [4.182, 2.08, 5.921], [0.003, 6.255, 5.901], [0.034, 10.436, 5.918], [-0.007, 2.094, 5.921], [6.262, 2.087, 7.423], [6.255, 6.226, 7.344], [6.267, 10.469, 7.347], [2.088, 2.087, 7.388], [2.055, 6.264, 7.428], [2.118, 10.435, 7.428], [2.086, 8.35, 8.928], [6.257, 8.346, 8.78], [2.069, 4.153, 8.903], [2.106, 0.022, 8.905], [6.409, 12.506, 8.908], [6.116, 4.192, 8.907], [8.271, 4.158, 10.291], [4.254, 0.018, 10.293], [8.246, 8.518, 10.357], [4.273, 8.16, 10.363], [0.116, 12.21, 10.55], [4.058, 4.506, 10.545], [0.188, 2.117, 12.15], [3.993, 2.072, 12.152], [1.16, 5.956, 12.197], [3.018, 10.753, 12.202], [6.784, 10.47, 12.363], [5.747, 6.245, 12.365], [2.086, 8.356, 12.398], [3.454, 6.069, 12.977], [0.727, 10.643, 12.993], [2.144, 3.636, 13.148], [2.037, 0.553, 13.149], [7.692, 0.111, 13.174], [4.836, 4.081, 13.17], [4.978, 12.186, 13.238], [7.55, 4.529, 13.24], [4.877, 8.874, 13.216], [7.65, 7.843, 13.215], [6.263, 2.096, 13.658], [0.081, 2.11, 14.567], [4.097, 2.079, 14.569], [1.362, 6.203, 14.503], [2.814, 10.508, 14.507], [6.929, 10.447, 14.643], [5.603, 6.268, 14.645], [3.462, 7.812, 15.659], [0.716, 8.902, 15.66], [3.474, 4.714, 15.703], [0.706, 12.001, 15.708], [0.699, 4.157, 15.76], [3.482, 0.033, 15.763], [2.089, 2.095, 15.775], [4.863, 10.459, 15.772], [7.667, 6.258, 15.769], [6.264, 8.359, 15.748], [6.268, 0.546, 15.843], [6.26, 3.646, 15.841], [4.173, 2.106, 17.087], [6.974, 10.448, 17.052], [1.394, 6.278, 16.992], [0.01, 2.086, 17.089], [2.786, 10.437, 16.99], [5.548, 6.268, 17.05], [7.664, 4.715, 18.335], [2.085, 0.527, 18.323], [4.857, 8.878, 18.292], [2.097, 3.665, 18.318], [4.864, 11.999, 18.344], [7.668, 7.838, 18.288], [4.874, 4.201, 18.333], [7.654, -0.009, 18.334], [2.09, 8.357, 18.277], [6.26, 2.095, 18.356], [0.715, 10.439, 18.301], [3.467, 6.276, 18.302], [0.012, 2.094, 19.608], [2.782, 10.437, 19.585], [5.563, 6.272, 19.593], [4.165, 2.092, 19.616], [6.959, 10.444, 19.588], [1.402, 6.28, 19.583], [3.478, 4.712, 20.879], [6.259, 0.528, 20.889], [0.694, 8.883, 20.845], [6.271, 3.659, 20.873], [0.704, 12.003, 20.878], [3.483, 7.835, 20.864], [0.711, 4.185, 20.88], [3.476, 0.001, 20.884], [6.258, 8.36, 20.86], [2.091, 2.097, 20.88], [4.869, 10.438, 20.87], [7.658, 6.276, 20.852], [4.169, 2.089, 22.149], [6.938, 10.427, 22.132], [1.391, 6.266, 22.127], [0.029, 2.108, 22.136], [2.791, 10.448, 22.145], [5.572, 6.279, 22.128]]}}, {"contact_face": "(111)", "contact_strains_percent": [-0.3, -4.1], "area_angstrom2": 104.6, "formula": "Cr58In48P55Zr34", "electron_barrier_eV": 0.29, "hole_barrier_eV": 1.05, "interface_energy_J_per_m2": -0.41, "rough_electron_barriers_at_the_semiconductors_upper_and_lower_faces_from_the_field_in_its_middle_eV": [0.37, 0.2], "k_mesh": [4, 2, 1], "largest_force_eV_per_angstrom": 0.085, "relaxation_settled": true, "thickest_mixed_layer_angstrom": 0.9, "contact_atoms": 92, "contact_atoms_over_3.6_angstrom_from_the_semiconductors": 52, "structure_from_the_learned_potential": {"lattice_angstrom": [[-8.349, 0.0, 0.0], [-4.174, -12.523, 0.0], [2.37, 4.976, 37.991]], "species": ["Zr", "Zr", "Zr", "Zr", "Zr", "Cr", "Cr", "Cr", "Cr", "Cr", "Cr", "Cr", "Cr", "Cr", "Cr", "Cr", "Cr", "Cr", "Cr", "Cr", "Zr", "Zr", "Zr", "Zr", "Zr", "P", "P", "P", "P", "P", "P", "P", "In", "In", "In", "In", "In", "In", "P", "P", "P", "P", "P", "P", "In", "In", "In", "In", "In", "In", "P", "P", "P", "P", "P", "P", "In", "In", "In", "In", "In", "In", "P", "P", "P", "P", "P", "P", "In", "In", "In", "In", "In", "In", "P", "P", "P", "P", "P", "P", "In", "In", "In", "In", "In", "In", "P", "P", "P", "P", "P", "P", "In", "In", "In", "In", "In", "In", "P", "P", "P", "P", "P", "P", "In", "In", "In", "In", "In", "In", "P", "P", "P", "P", "P", "P", "In", "In", "In", "In", "In", "In", "P", "P", "P", "Zr", "Zr", "Zr", "Zr", "Cr", "Cr", "Cr", "P", "P", "P", "Zr", "Zr", "Zr", "Zr", "Zr", "Cr", "Cr", "Cr", "Cr", "Cr", "Cr", "Cr", "Cr", "Cr", "Cr", "Cr", "Cr", "Cr", "Cr", "Cr", "Zr", "Zr", "Zr", "Zr", "Zr", "Cr", "Cr", "Cr", "Cr", "Cr", "Zr", "Zr", "Zr", "Zr", "Zr", "Cr", "Cr", "Cr", "Cr", "Cr", "Cr", "Cr", "Cr", "Cr", "Cr", "Cr", "Cr", "Cr", "Cr", "Cr", "Zr", "Zr", "Zr", "Zr", "Zr", "Cr", "Cr", "Cr", "Cr", "Cr"], "cartesian_positions_angstrom": [[-4.243, -2.178, -16.097], [-8.409, -4.666, -16.07], [-4.238, -12.188, -16.075], [-8.423, -9.671, -16.074], [-4.223, -7.196, -16.055], [-8.269, -12.185, -14.648], [-6.338, -5.964, -14.572], [-4.164, -4.705, -14.569], [-8.442, -2.156, -14.563], [-4.245, -9.704, -14.543], [-6.316, -10.972, -14.561], [-6.337, -0.89, -14.544], [-6.344, -8.391, -14.55], [-2.164, -3.48, -14.558], [-8.331, -7.155, -14.539], [-2.147, -0.874, -14.565], [-6.332, -3.432, -14.533], [-2.145, -5.88, -14.536], [-10.501, -10.962, -14.52], [-10.46, -8.382, -14.451], [-4.281, -2.213, -12.947], [-8.431, -9.687, -12.904], [-8.385, -4.592, -12.878], [-4.217, -7.221, -12.866], [-4.21, -12.193, -12.875], [-9.499, -12.222, -12.759], [-5.564, -4.803, -12.724], [-1.605, -2.162, -12.705], [-5.76, -9.697, -12.69], [-7.044, -2.133, -12.656], [-11.202, -9.721, -12.633], [-9.67, -6.958, -12.628], [-5.659, -6.284, -10.292], [-9.929, -10.36, -10.288], [-2.598, -6.395, -10.266], [-6.836, -10.322, -10.274], [-5.747, -2.107, -10.269], [-2.684, -2.11, -10.275], [-6.262, -12.492, -8.984], [-2.05, -4.222, -8.958], [-10.452, -12.502, -8.947], [-6.219, -4.21, -8.892], [-6.294, -8.312, -8.806], [-10.448, -8.378, -8.758], [-8.36, -8.292, -7.311], [-8.327, -4.181, -7.431], [-4.207, -8.409, -7.328], [-4.129, -4.196, -7.368], [-4.178, 0.023, -7.404], [-0.014, -0.006, -7.444], [-8.35, -6.21, -5.885], [-8.35, -2.09, -5.955], [-4.172, -6.282, -5.903], [-4.165, -2.078, -5.936], [-8.346, -10.431, -5.909], [-4.182, -10.495, -5.899], [-6.262, -10.436, -4.428], [-6.262, -6.262, -4.428], [-10.436, -10.436, -4.428], [-2.087, -6.262, -4.428], [-2.087, -2.087, -4.428], [-6.262, -2.087, -4.428], [-6.262, -8.349, -2.952], [-6.262, -4.174, -2.952], [-10.436, -8.349, -2.952], [-2.087, -4.174, -2.952], [-6.262, -12.524, -2.952], [-10.436, -12.524, -2.952], [0.0, 0.0, -1.476], [-4.174, -8.349, -1.476], [-4.174, 0.0, -1.476], [-8.349, -8.349, -1.476], [-8.349, -4.174, -1.476], [-4.174, -4.174, -1.476], [-4.174, -10.436, 0.0], [-4.174, -6.262, 0.0], [-8.349, -10.436, 0.0], [-8.349, -6.262, 0.0], [-8.349, -2.087, 0.0], [-4.174, -2.087, 0.0], [-6.262, -2.087, 1.476], [-10.436, -10.436, 1.476], [-2.087, -2.087, 1.476], [-6.262, -10.436, 1.476], [-6.262, -6.262, 1.476], [-2.087, -6.262, 1.476], [-10.436, -12.524, 2.952], [-10.436, -8.349, 2.952], [-6.262, -12.524, 2.952], [-6.262, -8.349, 2.952], [-6.262, -4.174, 2.952], [-2.087, -4.174, 2.952], [-4.174, -4.174, 4.428], [-4.174, 0.0, 4.428], [-8.349, -4.174, 4.428], [0.0, 0.0, 4.428], [-4.174, -8.349, 4.428], [-8.349, -8.349, 4.428], [-4.24, -2.078, 5.874], [-8.398, -10.441, 5.924], [-8.272, -2.09, 5.854], [-4.132, -10.441, 5.936], [-4.177, -6.267, 5.946], [-8.353, -6.261, 5.939], [-2.087, -6.318, 7.44], [-2.07, -2.106, 7.152], [-6.273, -6.155, 7.436], [-6.275, -2.051, 7.45], [-10.429, -10.508, 7.506], [-6.274, -10.448, 7.316], [-2.07, -4.11, 8.697], [-2.092, -0.082, 8.669], [-6.252, -8.349, 8.77], [-6.238, -4.099, 9.003], [-10.379, -8.396, 8.996], [-6.387, -0.032, 9.071], [-4.087, -0.694, 10.12], [-8.485, -3.381, 10.2], [-3.993, -3.514, 10.244], [-4.237, -8.422, 10.34], [-8.179, -8.463, 10.426], [-0.321, -0.456, 10.47], [-8.246, -5.912, 11.287], [-3.988, -5.928, 11.307], [-8.132, -10.979, 11.364], [-6.118, -4.708, 12.18], [-10.319, -12.164, 12.259], [-10.259, -7.12, 12.366], [-5.96, -9.943, 12.425], [-7.439, -7.242, 13.018], [-7.381, -12.432, 13.024], [-3.237, -4.552, 13.026], [-7.206, -2.153, 13.123], [-11.579, -9.839, 13.156], [-2.07, -2.168, 13.189], [-4.634, -2.191, 13.334], [-8.912, -4.465, 13.406], [-4.73, -7.324, 13.425], [-8.87, -9.682, 13.486], [-4.69, -12.401, 13.508], [-4.679, -4.725, 14.949], [-8.828, -12.232, 14.999], [-6.762, -5.929, 14.962], [-6.772, -8.501, 15.002], [-2.585, -5.968, 14.998], [-6.757, -10.99, 15.03], [-8.877, -7.154, 14.991], [-8.786, -2.189, 15.02], [-4.698, -9.799, 15.023], [-10.941, -8.463, 15.016], [-6.705, -3.467, 15.013], [-6.68, -0.919, 15.062], [-10.899, -11.032, 15.069], [-2.615, -3.448, 15.129], [-2.599, -0.97, 15.16], [-4.652, -12.241, 16.616], [-8.85, -9.702, 16.591], [-4.678, -7.239, 16.55], [-8.833, -4.683, 16.569], [-4.681, -2.218, 16.586], [-6.058, -4.734, 17.118], [-1.9, -2.208, 17.18], [-10.222, -12.225, 17.195], [-6.084, -9.719, 17.138], [-10.243, -7.198, 17.127], [-7.446, -2.215, 17.679], [-7.46, -12.216, 17.686], [-3.287, -9.722, 17.66], [-7.468, -7.202, 17.64], [-3.29, -4.728, 17.66], [-5.366, -3.477, 19.233], [-1.189, -0.975, 19.249], [-9.532, -10.956, 19.254], [-5.374, -8.473, 19.209], [-9.535, -5.963, 19.234], [-5.374, -5.951, 19.206], [-1.18, -3.472, 19.26], [-5.361, -0.949, 19.247], [-5.364, -10.964, 19.232], [-9.535, -8.456, 19.239], [-7.462, -4.71, 19.251], [-3.279, -2.217, 19.26], [-11.623, -12.226, 19.256], [-7.454, -9.708, 19.243], [-3.27, -7.217, 19.221], [-7.428, -2.207, 20.833], [-7.428, -12.229, 20.818], [-3.259, -9.714, 20.804], [-7.435, -7.207, 20.805], [-3.256, -4.714, 20.814], [-4.646, -7.212, 21.23], [-8.825, -4.711, 21.359], [-4.641, -2.206, 21.275], [-4.645, -12.23, 21.266], [-8.826, -9.716, 21.331]]}, "structure_relaxed_in_r2scan": {"lattice_angstrom": [[-8.349, 0.0, 0.0], [-4.174, -12.523, 0.0], [2.364, 4.971, 37.943]], "species": ["Zr", "Zr", "Zr", "Zr", "Zr", "Cr", "Cr", "Cr", "Cr", "Cr", "Cr", "Cr", "Cr", "Cr", "Cr", "Cr", "Cr", "Cr", "Cr", "Cr", "Zr", "Zr", "Zr", "Zr", "Zr", "P", "P", "P", "P", "P", "P", "P", "In", "In", "In", "In", "In", "In", "P", "P", "P", "P", "P", "P", "In", "In", "In", "In", "In", "In", "P", "P", "P", "P", "P", "P", "In", "In", "In", "In", "In", "In", "P", "P", "P", "P", "P", "P", "In", "In", "In", "In", "In", "In", "P", "P", "P", "P", "P", "P", "In", "In", "In", "In", "In", "In", "P", "P", "P", "P", "P", "P", "In", "In", "In", "In", "In", "In", "P", "P", "P", "P", "P", "P", "In", "In", "In", "In", "In", "In", "P", "P", "P", "P", "P", "P", "In", "In", "In", "In", "In", "In", "P", "P", "P", "Zr", "Zr", "Zr", "Zr", "Cr", "Cr", "Cr", "P", "P", "P", "Zr", "Zr", "Zr", "Zr", "Zr", "Cr", "Cr", "Cr", "Cr", "Cr", "Cr", "Cr", "Cr", "Cr", "Cr", "Cr", "Cr", "Cr", "Cr", "Cr", "Zr", "Zr", "Zr", "Zr", "Zr", "Cr", "Cr", "Cr", "Cr", "Cr", "Zr", "Zr", "Zr", "Zr", "Zr", "Cr", "Cr", "Cr", "Cr", "Cr", "Cr", "Cr", "Cr", "Cr", "Cr", "Cr", "Cr", "Cr", "Cr", "Cr", "Zr", "Zr", "Zr", "Zr", "Zr", "Cr", "Cr", "Cr", "Cr", "Cr"], "cartesian_positions_angstrom": [[-4.25, -2.167, -16.081], [-8.436, -4.684, -16.076], [-4.256, -12.191, -16.089], [-8.428, -9.684, -16.062], [-4.247, -7.18, -16.046], [-8.291, -12.187, -14.627], [-6.368, -5.965, -14.584], [-4.224, -4.671, -14.551], [-8.431, -2.166, -14.622], [-4.234, -9.692, -14.6], [-6.309, -10.959, -14.555], [-6.348, -0.89, -14.567], [-6.332, -8.394, -14.54], [-2.172, -3.465, -14.566], [-8.373, -7.178, -14.556], [-2.134, -0.907, -14.561], [-6.341, -3.414, -14.556], [-2.164, -5.891, -14.535], [-10.523, -10.969, -14.54], [-10.471, -8.387, -14.466], [-4.262, -2.229, -12.935], [-8.406, -9.68, -12.906], [-8.424, -4.581, -12.903], [-4.225, -7.207, -12.857], [-4.281, -12.193, -12.896], [-9.511, -12.217, -12.738], [-5.66, -4.814, -12.697], [-1.565, -2.192, -12.679], [-5.719, -9.672, -12.656], [-7.042, -2.086, -12.636], [-11.203, -9.746, -12.609], [-9.706, -6.97, -12.612], [-5.641, -6.262, -10.298], [-9.889, -10.383, -10.295], [-2.609, -6.449, -10.275], [-6.843, -10.31, -10.278], [-5.716, -2.11, -10.276], [-2.672, -2.121, -10.27], [-6.259, -12.485, -8.988], [-2.064, -4.255, -8.966], [-10.428, -12.507, -8.934], [-6.223, -4.199, -8.873], [-6.296, -8.296, -8.818], [-10.444, -8.407, -8.747], [-8.353, -8.284, -7.316], [-8.342, -4.179, -7.438], [-4.208, -8.417, -7.34], [-4.13, -4.204, -7.372], [-4.166, 0.025, -7.402], [-0.002, -0.005, -7.456], [-8.351, -6.206, -5.878], [-8.352, -2.087, -5.951], [-4.173, -6.288, -5.896], [-4.161, -2.082, -5.928], [-8.343, -10.426, -5.9], [-4.184, -10.495, -5.895], [-6.262, -10.436, -4.428], [-6.262, -6.262, -4.428], [-10.436, -10.436, -4.428], [-2.087, -6.262, -4.428], [-2.087, -2.087, -4.428], [-6.262, -2.087, -4.428], [-6.262, -8.349, -2.952], [-6.262, -4.174, -2.952], [-10.436, -8.349, -2.952], [-2.087, -4.174, -2.952], [-6.262, -12.524, -2.952], [-10.436, -12.524, -2.952], [0.0, 0.0, -1.476], [-4.174, -8.349, -1.476], [-4.174, 0.0, -1.476], [-8.349, -8.349, -1.476], [-8.349, -4.174, -1.476], [-4.174, -4.174, -1.476], [-4.174, -10.436, 0.0], [-4.174, -6.262, 0.0], [-8.349, -10.436, 0.0], [-8.349, -6.262, 0.0], [-8.349, -2.087, 0.0], [-4.174, -2.087, 0.0], [-6.262, -2.087, 1.476], [-10.436, -10.436, 1.476], [-2.087, -2.087, 1.476], [-6.262, -10.436, 1.476], [-6.262, -6.262, 1.476], [-2.087, -6.262, 1.476], [-10.436, -12.524, 2.952], [-10.436, -8.349, 2.952], [-6.262, -12.524, 2.952], [-6.262, -8.349, 2.952], [-6.262, -4.174, 2.952], [-2.087, -4.174, 2.952], [-4.174, -4.174, 4.428], [-4.174, 0.0, 4.428], [-8.349, -4.174, 4.428], [0.0, 0.0, 4.428], [-4.174, -8.349, 4.428], [-8.349, -8.349, 4.428], [-4.248, -2.08, 5.884], [-8.408, -10.435, 5.917], [-8.269, -2.087, 5.859], [-4.112, -10.437, 5.939], [-4.172, -6.261, 5.95], [-8.348, -6.259, 5.936], [-2.078, -6.3, 7.456], [-2.067, -2.113, 7.174], [-6.268, -6.152, 7.451], [-6.283, -2.051, 7.484], [-10.413, -10.47, 7.551], [-6.273, -10.447, 7.293], [-2.026, -4.096, 8.732], [-2.127, -0.07, 8.661], [-6.226, -8.365, 8.77], [-6.268, -4.1, 9.039], [-10.341, -8.35, 9.057], [-6.388, -0.015, 9.092], [-4.098, -0.733, 10.144], [-8.482, -3.265, 10.29], [-3.988, -3.554, 10.232], [-4.22, -8.483, 10.359], [-8.108, -8.466, 10.463], [-0.358, -0.306, 10.474], [-8.282, -5.898, 11.304], [-4.021, -5.957, 11.316], [-8.122, -10.995, 11.368], [-6.12, -4.727, 12.201], [-10.356, -12.154, 12.246], [-10.265, -7.148, 12.316], [-5.932, -9.955, 12.417], [-7.437, -7.266, 13.023], [-7.369, -12.474, 12.947], [-3.225, -4.534, 12.989], [-7.197, -2.203, 13.098], [-11.559, -9.852, 13.148], [-2.054, -2.218, 13.129], [-4.623, -2.195, 13.235], [-8.918, -4.518, 13.43], [-4.71, -7.301, 13.441], [-8.858, -9.673, 13.453], [-4.714, -12.436, 13.512], [-4.658, -4.735, 14.944], [-8.808, -12.236, 14.963], [-6.767, -5.932, 14.969], [-6.768, -8.495, 14.969], [-2.594, -5.984, 14.989], [-6.736, -10.978, 15.001], [-8.862, -7.176, 14.971], [-8.826, -2.217, 15.033], [-4.718, -9.8, 15.009], [-10.933, -8.454, 14.997], [-6.712, -3.511, 15.011], [-6.708, -0.928, 15.03], [-10.885, -11.081, 15.046], [-2.624, -3.471, 15.088], [-2.617, -0.963, 15.097], [-4.655, -12.253, 16.592], [-8.856, -9.712, 16.556], [-4.674, -7.251, 16.546], [-8.84, -4.694, 16.561], [-4.685, -2.221, 16.535], [-6.066, -4.733, 17.092], [-1.903, -2.216, 17.146], [-10.228, -12.237, 17.146], [-6.075, -9.726, 17.127], [-10.239, -7.212, 17.102], [-7.446, -2.222, 17.64], [-7.461, -12.222, 17.637], [-3.289, -9.734, 17.624], [-7.467, -7.209, 17.617], [-3.292, -4.73, 17.628], [-5.379, -3.482, 19.199], [-1.193, -0.97, 19.218], [-9.54, -10.97, 19.204], [-5.379, -8.484, 19.192], [-9.542, -5.962, 19.198], [-5.375, -5.964, 19.184], [-1.196, -3.468, 19.221], [-5.363, -0.964, 19.206], [-5.373, -10.978, 19.205], [-9.55, -8.459, 19.191], [-7.459, -4.715, 19.219], [-3.285, -2.215, 19.217], [-11.622, -12.241, 19.215], [-7.465, -9.717, 19.211], [-3.285, -7.223, 19.196], [-7.451, -2.227, 20.8], [-7.453, -12.224, 20.787], [-3.277, -9.729, 20.765], [-7.456, -7.211, 20.78], [-3.281, -4.716, 20.782], [-4.669, -7.223, 21.227], [-8.853, -4.716, 21.323], [-4.666, -2.211, 21.243], [-4.68, -12.238, 21.257], [-8.845, -9.721, 21.283]]}}], "notes_on_the_results": {"notes": ["in cells 1 and 2 the two interfaces together are rich in the semiconductor's anions, as the search could choose among a face's endings and add atoms; a real contact with fewer to draw on could have another barrier", "at electron barriers under 0.09 eV the Fermi level is inside r²SCAN's own conduction band, whose electrons may hold the barrier up", "in 1 of its 2 cells the two crystals have mixed, so the interface isn't abrupt: the barrier there is that of the mixed layer found, and not of the contact's own crystal and face, and the interface energy includes the heat of that reaction, as far as this thin cell and short search let it go", "the search could add or remove atoms at the chemical potentials given, as if from a reservoir, and the interface energy includes what that gained; had the two crystals been their only source, with pure elements left over, the same cells would give −0.35 J/m², or less if those elements reacted in turn"]}, "run_times": ["structure search with the learned potential PET-MAD, 2 runs (195 to 205 atoms): 1,185 to 1,337 s each on 16 vCPUs (AMD EPYC).", "r²SCAN relaxation in our DFT code (205 atoms): 402 s on 60 vCPUs (AMD EPYC).", "r²SCAN single point in our DFT code (205 atoms): 529 s on 60 vCPUs (AMD EPYC).", "r²SCAN relaxation in our DFT code (195 atoms): 488 s on 16 vCPUs (Intel Xeon).", "r²SCAN single point in our DFT code (195 atoms): 151 s on 60 vCPUs (AMD EPYC)."]}